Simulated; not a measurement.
{"material": "ZrCu₅ on SiGe(110)", "family": "metallic compounds on silicon and germanium", "design": {"semiconductor": "SiGe", "face": "(110)", "contact": "ZrCu5"}, "name": "ZrCu₅ on SiGe(110)", "semiconductor": "SiGe", "semiconductor_face": "(110)", "contact": "ZrCu5", "contact_structure": "relaxed from COD 1524372", "contact_space_group": "F-43m", "spin": "none, so any magnetic order is left out", "terminating_element": null, "segregated_element": null, "method": "Periodic cells of alternating semiconductor and contact, each with two interfaces and its own orientation of the contact, which takes the strain. The learned potential PET-MAD chose each cell's endings and arrangement. Our DFT code then relaxed all but the semiconductor's middle in r²SCAN (PAW, 480 eV). A barrier joins r²SCAN's Fermi level to the bulk's HSE06 band edges through the electrostatic potential in that middle, with spin–orbit coupling in the valence edge. It and the interface energy are means of the cell's two interfaces. The interface energy is against the bulk semiconductor and the strained contact, whose strain energy is the learned potential's, at the chemical potentials given, which are in the middle of any range that is left free, and against the pure element for any added atoms. That with no reservoir has each cell at the potentials that favour it least, of those that the two crystals allow. A relaxation has settled once its forces are under 0.12 eV/Å and the next step promises under 0.03 eV, or once they are under 0.35 eV/Å and two steps have gained under 0.03 eV.", "check_against_measurements": {"summary": "This method failed its comparison with measurements on such contacts. Against published barriers of 12 compound contacts on Si and Ge, half of them sputtered nitrides and most with one reading, it was 0.30 eV off (root mean square). The difference between two contacts was 0.36 eV off, which is worse than the 0.26 eV of predicting none, and had the right sign in only 7 of 18 pairs that differ by 0.2 eV or more. Three of the nitrides, including the worst miss, had an amorphous layer at the interface, which the calculation lacks, but it fails without them too. SiGe and interface energies are unchecked. So these values are this method's, and aren't known to be a real contact's.", "properties": {}}, "notes": ["every interface is clean and at 0 K; the search lets the outer 3 to 4 Å of each crystal mix, which for a reactive metal can take up most or all of the contact, as that may be only 11 Å thick", "the search is short and can miss the lowest arrangement, and the barriers have no image lowering or band bending", "the k-mesh is shifted to leave out the zone's centre, so states at a band's very edge aren't sampled; a negative barrier means that the Fermi level lies in the band, and its size is rough", "VASP supplied the band edges' small steps from the k-mesh to the true extrema, and the spin–orbit shift", "SiGe is an ordered crystal, which stands for the alloy with equal parts"], "caution": "Some of these results are doubtful; see the notes after them.", "electron_barrier_eV": 0.66, "hole_barrier_eV": 0.37, "hse06_band_gap_eV": 1.03, "interface_energy_J_per_m2": 0.4, "interface_energy_with_no_reservoir_J_per_m2": 0.63, "values_are": "means over the cells", "cells_without_a_result": 0, "barrier_standard_error_eV": 0.1, "barrier_standard_error_is": "from the 0.14 eV by which such a contact's cells usually scatter", "chemical_potentials_against_the_elements_eV": {"Si": 0.01, "Ge": 0.01, "Zr": -0.43, "Cu": -0.08}, "cells": [{"contact_face": "(110)", "contact_strains_percent": [-0.5, -0.5], "area_angstrom2": 65.2, "formula": "Cu58Ge39Si38Zr16", "electron_barrier_eV": 0.74, "hole_barrier_eV": 0.29, "interface_energy_J_per_m2": 0.31, "k_mesh": [4, 4, 1], "largest_force_eV_per_angstrom": 0.084, "relaxation_settled": true, "thickest_mixed_layer_angstrom": 2.6, "contact_atoms": 74, "contact_atoms_over_3.6_angstrom_from_the_semiconductors": 40, "structure_from_the_learned_potential": {"lattice_angstrom": [[3.921, 5.545, 0.0], [-7.841, 5.545, 0.0], [-3.203, 2.39, 40.465]], "species": ["Cu", "Cu", "Cu", "Zr", "Cu", "Cu", "Zr", "Cu", "Cu", "Cu", "Cu", "Cu", "Cu", "Cu", "Cu", "Zr", "Cu", "Ge", "Si", "Cu", "Si", "Ge", "Zr", "Cu", "Ge", "Zr", "Zr", "Si", "Si", "Ge", "Ge", "Ge", "Si", "Si", "Ge", "Si", "Ge", "Si", "Ge", "Si", "Si", "Si", "Ge", "Ge", "Ge", "Si", "Si", "Si", "Ge", "Ge", "Ge", "Si", "Si", "Si", "Ge", "Ge", "Ge", "Si", "Si", "Si", "Ge", "Ge", "Ge", "Si", "Si", "Si", "Ge", "Ge", "Ge", "Si", "Si", "Si", "Ge", "Ge", "Ge", "Si", "Si", "Si", "Ge", "Ge", "Ge", "Ge", "Ge", "Si", "Ge", "Si", "Si", "Ge", "Si", "Si", "Ge", "Ge", "Si", "Zr", "Si", "Ge", "Ge", "Zr", "Cu", "Cu", "Ge", "Cu", "Si", "Si", "Cu", "Zr", "Zr", "Cu", "Cu", "Cu", "Cu", "Cu", "Cu", "Cu", "Cu", "Cu", "Cu", "Cu", "Cu", "Cu", "Cu", "Zr", "Zr", "Cu", "Cu", "Cu", "Cu", "Cu", "Cu", "Cu", "Cu", "Cu", "Cu", "Zr", "Zr", "Cu", "Cu", "Cu", "Cu", "Cu", "Cu", "Cu", "Cu", "Cu", "Cu", "Zr", "Zr", "Cu", "Cu", "Cu", "Cu"], "cartesian_positions_angstrom": [[-0.228, 2.957, -16.41], [3.237, 5.758, -16.317], [-0.669, 8.502, -16.305], [-5.109, 8.449, -16.35], [-2.671, 9.903, -16.318], [1.295, 7.144, -16.285], [-1.203, 5.714, -16.295], [-4.123, 5.716, -16.332], [-2.626, 7.768, -14.967], [1.331, 5.049, -15.0], [-2.6, 3.694, -14.981], [-6.703, 6.583, -15.012], [-4.181, 9.826, -14.223], [-0.114, 7.066, -14.15], [-1.154, 1.67, -14.197], [-5.193, 4.314, -13.995], [-4.604, 6.995, -13.929], [-0.623, 4.498, -13.709], [1.638, 3.084, -13.67], [-2.605, 5.853, -13.488], [-2.722, 2.782, -12.655], [-7.224, 5.788, -12.605], [1.684, 5.571, -12.163], [-1.237, 7.759, -12.103], [-4.04, 4.66, -11.706], [-3.897, 8.557, -11.727], [-0.09, 2.743, -11.572], [-3.915, 10.876, -10.012], [-0.064, 5.374, -9.988], [-5.909, 7.083, -9.9], [1.978, 6.864, -9.782], [-1.913, 7.022, -9.923], [-3.916, 5.731, -9.663], [-1.954, 2.761, -7.867], [0.016, 4.164, -7.883], [-5.887, 8.304, -7.84], [-3.913, 9.686, -7.87], [-1.934, 8.315, -7.889], [-3.919, 4.175, -7.823], [-3.906, 5.556, -5.867], [-7.839, 5.536, -5.902], [-0.009, 5.536, -5.9], [-1.945, 6.948, -5.898], [-5.881, 6.927, -5.875], [1.957, 6.921, -5.887], [-1.96, 8.317, -3.921], [-5.881, 8.317, -3.921], [-1.96, 2.772, -3.921], [-3.921, 4.158, -3.921], [-3.921, 9.703, -3.921], [0.0, 4.158, -3.921], [-3.921, 5.545, -1.96], [0.0, 0.0, -1.96], [0.0, 5.545, -1.96], [-1.96, 6.931, -1.96], [-5.881, 6.931, -1.96], [1.96, 6.931, -1.96], [-1.96, 8.317, 0.0], [-5.881, 8.317, 0.0], [-1.96, 2.772, 0.0], [-3.921, 4.158, 0.0], [-3.921, 9.703, 0.0], [0.0, 4.158, 0.0], [-3.921, 5.545, 1.96], [-7.841, 5.545, 1.96], [0.0, 5.545, 1.96], [-1.96, 6.931, 1.96], [-5.881, 6.931, 1.96], [1.96, 6.931, 1.96], [-1.96, 8.317, 3.921], [1.96, 2.772, 3.921], [-1.96, 2.772, 3.921], [-3.921, 4.158, 3.921], [-3.921, 9.703, 3.921], [0.0, 4.158, 3.921], [-3.917, 5.535, 5.9], [-7.836, 5.545, 5.886], [-0.02, 5.555, 5.875], [-1.971, 6.949, 5.902], [-5.874, 6.935, 5.886], [1.959, 6.919, 5.884], [-0.037, 4.096, 7.784], [-3.899, 4.123, 7.858], [-5.859, 8.351, 7.83], [-3.917, 9.77, 7.89], [-1.978, 8.34, 7.878], [-1.979, 2.686, 7.894], [-5.918, 6.935, 9.755], [-3.921, 5.589, 9.781], [-0.024, 5.407, 9.767], [-1.968, 7.003, 9.889], [-1.934, 1.415, 9.936], [-3.945, 11.019, 9.969], [-2.86, 9.203, 11.766], [-5.606, 8.247, 11.799], [-4.019, 4.142, 11.765], [-0.023, 4.055, 11.885], [0.138, 6.991, 11.921], [-3.238, 6.366, 12.062], [-2.042, 3.519, 13.079], [-5.71, 5.935, 13.071], [1.978, 4.679, 13.076], [-1.955, 7.359, 13.59], [2.055, 6.845, 14.17], [-3.888, 10.991, 14.278], [-4.447, 8.101, 14.394], [-0.41, 5.335, 14.56], [0.071, 8.15, 14.555], [-2.005, 9.491, 14.586], [-3.36, 5.369, 14.694], [0.464, 2.564, 14.671], [-1.889, 3.261, 15.628], [-5.856, 6.059, 15.623], [2.016, 4.698, 15.609], [-1.903, 7.439, 15.859], [-3.42, 9.489, 16.907], [0.485, 6.733, 16.988], [-3.9, 6.733, 16.94], [0.055, 3.973, 16.921], [-1.94, 5.333, 16.972], [-5.843, 8.149, 16.865], [-0.492, 1.165, 16.866], [-4.382, 3.978, 16.994], [-1.958, 7.406, 18.196], [1.999, 4.658, 18.077], [-5.896, 6.041, 18.101], [-1.931, 3.227, 18.113], [0.505, 2.563, 19.301], [-3.408, 5.353, 19.37], [-3.889, 10.889, 19.32], [0.04, 8.123, 19.364], [-1.938, 9.527, 19.357], [1.981, 6.734, 19.325], [-0.464, 5.34, 19.345], [-4.399, 8.124, 19.329], [-5.868, 6.042, 20.528], [-1.933, 3.258, 20.53], [1.985, 4.65, 20.546], [-1.933, 7.439, 20.593], [0.515, 6.731, 21.742], [-3.422, 9.501, 21.75], [0.042, 3.955, 21.732], [-3.891, 6.733, 21.748], [-5.857, 8.132, 21.74], [-1.94, 5.352, 21.74], [-4.4, 3.962, 21.768], [-0.464, 1.188, 21.736], [1.985, 4.632, 22.973], [-1.962, 7.399, 22.994], [-1.931, 3.263, 22.972], [-5.854, 6.057, 22.995]]}, "structure_relaxed_in_r2scan": {"lattice_angstrom": [[3.921, 5.545, 0.0], [-7.841, 5.545, 0.0], [-3.217, 2.342, 40.426]], "species": ["Cu", "Cu", "Cu", "Zr", "Cu", "Cu", "Zr", "Cu", "Cu", "Cu", "Cu", "Cu", "Cu", "Cu", "Cu", "Zr", "Cu", "Ge", "Si", "Cu", "Si", "Ge", "Zr", "Cu", "Ge", "Zr", "Zr", "Si", "Si", "Ge", "Ge", "Ge", "Si", "Si", "Ge", "Si", "Ge", "Si", "Ge", "Si", "Si", "Si", "Ge", "Ge", "Ge", "Si", "Si", "Si", "Ge", "Ge", "Ge", "Si", "Si", "Si", "Ge", "Ge", "Ge", "Si", "Si", "Si", "Ge", "Ge", "Ge", "Si", "Si", "Si", "Ge", "Ge", "Ge", "Si", "Si", "Si", "Ge", "Ge", "Ge", "Si", "Si", "Si", "Ge", "Ge", "Ge", "Ge", "Ge", "Si", "Ge", "Si", "Si", "Ge", "Si", "Si", "Ge", "Ge", "Si", "Zr", "Si", "Ge", "Ge", "Zr", "Cu", "Cu", "Ge", "Cu", "Si", "Si", "Cu", "Zr", "Zr", "Cu", "Cu", "Cu", "Cu", "Cu", "Cu", "Cu", "Cu", "Cu", "Cu", "Cu", "Cu", "Cu", "Cu", "Zr", "Zr", "Cu", "Cu", "Cu", "Cu", "Cu", "Cu", "Cu", "Cu", "Cu", "Cu", "Zr", "Zr", "Cu", "Cu", "Cu", "Cu", "Cu", "Cu", "Cu", "Cu", "Cu", "Cu", "Zr", "Zr", "Cu", "Cu", "Cu", "Cu"], "cartesian_positions_angstrom": [[-0.2, 3.007, -16.344], [3.24, 5.786, -16.298], [-0.639, 8.553, -16.265], [-5.054, 8.505, -16.358], [-2.645, 9.955, -16.281], [1.316, 7.183, -16.26], [-1.199, 5.774, -16.302], [-4.08, 5.761, -16.284], [-2.56, 7.826, -14.882], [1.318, 5.06, -15.009], [-2.542, 3.72, -14.931], [-6.722, 6.657, -15.004], [-4.189, 9.913, -14.187], [-0.05, 7.101, -14.107], [-1.149, 1.698, -14.176], [-5.131, 4.391, -14.014], [-4.601, 7.09, -14.012], [-0.619, 4.582, -13.666], [1.594, 3.132, -13.678], [-2.673, 5.862, -13.457], [-2.698, 2.736, -12.541], [-7.148, 5.826, -12.557], [1.733, 5.529, -12.142], [-1.33, 7.794, -12.144], [-3.998, 4.565, -11.658], [-4.004, 8.528, -11.763], [-0.086, 2.774, -11.528], [-3.941, 10.872, -10.031], [-0.054, 5.376, -9.954], [-5.927, 7.037, -9.876], [1.933, 6.877, -9.787], [-1.928, 7.006, -9.933], [-3.927, 5.695, -9.632], [-1.953, 2.774, -7.848], [0.013, 4.168, -7.857], [-5.896, 8.294, -7.829], [-3.92, 9.672, -7.881], [-1.948, 8.289, -7.888], [-3.934, 4.156, -7.802], [-3.91, 5.548, -5.859], [-7.838, 5.524, -5.908], [-0.013, 5.543, -5.883], [-1.955, 6.945, -5.891], [-5.882, 6.923, -5.871], [1.958, 6.915, -5.886], [-1.96, 8.317, -3.921], [-5.881, 8.317, -3.921], [-1.96, 2.772, -3.921], [-3.921, 4.158, -3.921], [-3.921, 9.703, -3.921], [0.0, 4.158, -3.921], [-3.921, 5.545, -1.96], [0.0, 0.0, -1.96], [0.0, 5.545, -1.96], [-1.96, 6.931, -1.96], [-5.881, 6.931, -1.96], [1.96, 6.931, -1.96], [-1.96, 8.317, 0.0], [-5.881, 8.317, 0.0], [-1.96, 2.772, 0.0], [-3.921, 4.158, 0.0], [-3.921, 9.703, 0.0], [0.0, 4.158, 0.0], [-3.921, 5.545, 1.96], [-7.841, 5.545, 1.96], [0.0, 5.545, 1.96], [-1.96, 6.931, 1.96], [-5.881, 6.931, 1.96], [1.96, 6.931, 1.96], [-1.96, 8.317, 3.921], [1.96, 2.772, 3.921], [-1.96, 2.772, 3.921], [-3.921, 4.158, 3.921], [-3.921, 9.703, 3.921], [0.0, 4.158, 3.921], [-3.922, 5.535, 5.893], [-7.841, 5.547, 5.877], [-0.017, 5.551, 5.871], [-1.97, 6.939, 5.889], [-5.879, 6.936, 5.884], [1.955, 6.917, 5.867], [-0.03, 4.105, 7.785], [-3.904, 4.112, 7.844], [-5.861, 8.344, 7.832], [-3.923, 9.762, 7.866], [-1.985, 8.332, 7.849], [-1.972, 2.69, 7.866], [-5.944, 6.935, 9.773], [-3.938, 5.573, 9.763], [-0.086, 5.426, 9.774], [-2.016, 7.044, 9.89], [-1.926, 1.429, 9.912], [-3.976, 11.016, 9.948], [-2.792, 9.248, 11.713], [-5.541, 8.226, 11.809], [-3.938, 4.172, 11.815], [-0.062, 4.143, 11.907], [0.167, 7.022, 11.88], [-3.496, 6.528, 12.048], [-1.984, 3.45, 13.114], [-5.763, 5.994, 13.125], [1.991, 4.64, 13.065], [-1.972, 7.339, 13.542], [2.028, 6.802, 14.279], [-3.894, 10.985, 14.292], [-4.444, 8.118, 14.452], [-0.419, 5.307, 14.524], [0.069, 8.144, 14.515], [-2.026, 9.474, 14.586], [-3.378, 5.366, 14.586], [0.446, 2.523, 14.678], [-1.909, 3.244, 15.646], [-5.847, 6.049, 15.624], [2.01, 4.707, 15.61], [-1.895, 7.42, 15.821], [-3.405, 9.501, 16.901], [0.529, 6.729, 16.925], [-3.891, 6.729, 16.924], [0.057, 3.97, 16.896], [-1.932, 5.324, 16.941], [-5.836, 8.148, 16.864], [-0.451, 1.161, 16.931], [-4.383, 3.968, 16.997], [-1.943, 7.399, 18.163], [2.001, 4.649, 18.072], [-5.872, 6.046, 18.104], [-1.914, 3.228, 18.108], [0.522, 2.574, 19.317], [-3.391, 5.349, 19.353], [-3.878, 10.88, 19.32], [0.054, 8.125, 19.349], [-1.933, 9.519, 19.342], [1.99, 6.73, 19.323], [-0.446, 5.338, 19.328], [-4.384, 8.119, 19.32], [-5.866, 6.034, 20.528], [-1.91, 3.251, 20.522], [1.992, 4.644, 20.54], [-1.919, 7.435, 20.571], [0.527, 6.735, 21.736], [-3.404, 9.495, 21.744], [0.056, 3.954, 21.73], [-3.889, 6.734, 21.726], [-5.85, 8.13, 21.736], [-1.933, 5.348, 21.716], [-4.386, 3.961, 21.749], [-0.455, 1.175, 21.722], [2.01, 4.64, 22.975], [-1.968, 7.403, 22.964], [-1.931, 3.262, 22.969], [-5.845, 6.05, 22.997]]}}, {"contact_face": "(110)", "contact_strains_percent": [-0.5, -0.5], "area_angstrom2": 65.2, "formula": "Cu56Ge39Si38Zr15", "electron_barrier_eV": 0.58, "hole_barrier_eV": 0.46, "interface_energy_J_per_m2": 0.49, "rough_electron_barriers_at_the_semiconductors_upper_and_lower_faces_from_the_field_in_its_middle_eV": [0.68, 0.47], "k_mesh": [4, 4, 1], "largest_force_eV_per_angstrom": 0.108, "relaxation_settled": true, "thickest_mixed_layer_angstrom": 3.0, "contact_atoms": 71, "contact_atoms_over_3.6_angstrom_from_the_semiconductors": 41, "structure_from_the_learned_potential": {"lattice_angstrom": [[3.921, 5.545, 0.0], [-7.841, 5.545, 0.0], [-2.056, 0.915, 39.362]], "species": ["Cu", "Cu", "Cu", "Zr", "Cu", "Cu", "Zr", "Cu", "Cu", "Cu", "Cu", "Cu", "Cu", "Cu", "Cu", "Zr", "Cu", "Cu", "Si", "Cu", "Ge", "Si", "Zr", "Zr", "Ge", "Si", "Ge", "Ge", "Ge", "Ge", "Si", "Ge", "Si", "Si", "Si", "Si", "Ge", "Si", "Ge", "Ge", "Si", "Si", "Si", "Ge", "Ge", "Ge", "Si", "Si", "Si", "Ge", "Ge", "Ge", "Si", "Si", "Si", "Ge", "Ge", "Ge", "Si", "Si", "Si", "Ge", "Ge", "Ge", "Si", "Si", "Si", "Ge", "Ge", "Ge", "Si", "Si", "Si", "Ge", "Ge", "Ge", "Si", "Si", "Si", "Ge", "Ge", "Ge", "Si", "Ge", "Ge", "Ge", "Si", "Si", "Ge", "Ge", "Si", "Zr", "Ge", "Zr", "Si", "Si", "Zr", "Ge", "Si", "Ge", "Zr", "Cu", "Si", "Cu", "Cu", "Cu", "Cu", "Cu", "Cu", "Cu", "Cu", "Cu", "Cu", "Cu", "Cu", "Cu", "Cu", "Zr", "Zr", "Cu", "Cu", "Cu", "Cu", "Cu", "Cu", "Cu", "Cu", "Cu", "Cu", "Cu", "Zr", "Zr", "Cu", "Cu", "Cu", "Cu", "Cu", "Cu", "Cu", "Cu", "Cu", "Cu", "Zr", "Zr", "Cu", "Cu", "Cu", "Cu"], "cartesian_positions_angstrom": [[-0.891, 5.583, -16.506], [-2.848, 7.0, -16.487], [-1.435, 2.864, -16.532], [-0.372, 8.406, -16.519], [-4.834, 8.31, -16.398], [-5.272, 5.621, -16.476], [3.507, 5.68, -16.383], [1.058, 4.139, -16.384], [-2.885, 4.935, -15.296], [-2.831, 9.041, -15.153], [1.02, 6.218, -15.095], [1.167, 1.967, -14.844], [-1.316, 7.108, -14.455], [2.58, 4.086, -14.311], [-4.275, 7.047, -14.222], [-0.449, 4.102, -14.116], [-2.899, 2.831, -14.088], [-4.809, 4.406, -13.924], [-6.941, 5.399, -13.854], [-1.078, 1.219, -13.56], [-2.608, 5.702, -12.977], [-5.667, 8.093, -12.371], [-2.69, 8.533, -12.335], [0.051, 6.651, -12.14], [3.188, 4.901, -11.983], [-1.788, 2.766, -11.77], [-3.994, 4.01, -11.603], [0.287, 3.963, -11.494], [-5.805, 6.946, -10.06], [-2.007, 7.004, -9.954], [-3.862, 11.126, -9.837], [2.007, 6.952, -9.713], [-3.894, 5.51, -9.751], [0.002, 5.544, -9.676], [-5.859, 8.294, -7.992], [-1.945, 8.279, -7.892], [-3.891, 9.69, -7.895], [-1.996, 2.819, -7.799], [-3.959, 4.176, -7.783], [0.013, 4.129, -7.766], [-3.934, 5.57, -5.854], [-7.829, 5.535, -5.91], [0.006, 5.559, -5.853], [-1.961, 6.935, -5.894], [-5.882, 6.962, -5.937], [1.974, 6.929, -5.876], [-1.96, 8.317, -3.921], [-5.881, 8.317, -3.921], [-1.96, 2.772, -3.921], [-3.921, 4.158, -3.921], [-3.921, 9.703, -3.921], [0.0, 4.158, -3.921], [-3.921, 5.545, -1.96], [0.0, 0.0, -1.96], [0.0, 5.545, -1.96], [-1.96, 6.931, -1.96], [-5.881, 6.931, -1.96], [1.96, 6.931, -1.96], [-1.96, 8.317, 0.0], [-5.881, 8.317, 0.0], [-1.96, 2.772, 0.0], [-3.921, 4.158, 0.0], [-3.921, 9.703, 0.0], [0.0, 4.158, 0.0], [-3.921, 5.545, 1.96], [-7.841, 5.545, 1.96], [0.0, 5.545, 1.96], [-1.96, 6.931, 1.96], [-5.881, 6.931, 1.96], [1.96, 6.931, 1.96], [-1.96, 8.317, 3.921], [1.96, 2.772, 3.921], [-1.96, 2.772, 3.921], [-3.921, 4.158, 3.921], [-3.921, 9.703, 3.921], [0.0, 4.158, 3.921], [-3.943, 5.535, 5.943], [-7.796, 5.536, 5.897], [-0.012, 5.574, 5.826], [-1.97, 6.919, 5.885], [-5.882, 6.971, 5.88], [1.973, 6.917, 5.899], [1.869, 2.968, 7.733], [-3.811, 9.608, 7.835], [-0.189, 4.305, 7.812], [-4.014, 4.223, 7.954], [-1.983, 2.744, 7.868], [-1.864, 8.081, 8.001], [-0.931, 6.166, 9.474], [-5.746, 7.193, 9.64], [-7.457, 5.449, 9.791], [-3.303, 2.795, 10.207], [1.987, 5.939, 10.348], [-3.298, 8.137, 10.736], [1.753, 3.622, 11.079], [-2.465, 5.259, 11.178], [-5.202, 5.258, 11.54], [-1.013, 3.215, 11.829], [-4.125, 10.432, 12.128], [-0.987, 7.846, 12.264], [1.529, 6.557, 13.128], [-3.015, 6.55, 13.114], [-5.018, 7.782, 13.141], [0.924, 3.655, 13.233], [-0.988, 5.215, 13.222], [-3.324, 3.872, 13.385], [0.587, 1.014, 13.533], [-2.629, 9.172, 13.573], [-4.95, 5.744, 14.344], [2.926, 4.365, 14.41], [-1.03, 3.057, 14.41], [-1.051, 7.195, 14.551], [0.488, 5.148, 15.601], [-1.003, 0.95, 15.637], [-2.961, 2.352, 15.661], [-4.928, 3.738, 15.669], [-6.892, 5.107, 15.675], [-2.467, 5.143, 15.724], [1.466, 2.384, 15.747], [-3.447, 7.909, 15.754], [2.919, 4.455, 16.872], [-0.975, 7.229, 16.918], [-4.898, 5.859, 16.848], [-0.984, 3.06, 16.886], [-3.436, 3.752, 18.11], [0.465, 0.986, 18.11], [-2.963, 6.521, 18.103], [0.952, 3.758, 18.111], [-4.906, 7.907, 18.108], [-0.991, 5.118, 18.102], [1.457, 6.526, 18.096], [-2.457, 9.308, 18.075], [-4.92, 5.825, 19.259], [-0.986, 3.067, 19.317], [-0.988, 7.204, 19.335], [2.921, 4.457, 19.316], [0.485, 5.146, 20.549], [-3.439, 7.912, 20.464], [-2.959, 2.37, 20.518], [-6.895, 5.137, 20.48], [-4.914, 3.731, 20.479], [-0.994, 0.98, 20.528], [1.449, 2.381, 20.515], [-2.447, 5.13, 20.506], [-0.95, 7.21, 21.753], [2.912, 4.497, 21.742], [-1.011, 3.021, 21.824], [-4.913, 5.853, 21.666]]}, "structure_relaxed_in_r2scan": {"lattice_angstrom": [[3.921, 5.545, 0.0], [-7.841, 5.545, 0.0], [-2.074, 0.918, 39.335]], "species": ["Cu", "Cu", "Cu", "Zr", "Cu", "Cu", "Zr", "Cu", "Cu", "Cu", "Cu", "Cu", "Cu", "Cu", "Cu", "Zr", "Cu", "Cu", "Si", "Cu", "Ge", "Si", "Zr", "Zr", "Ge", "Si", "Ge", "Ge", "Ge", "Ge", "Si", "Ge", "Si", "Si", "Si", "Si", "Ge", "Si", "Ge", "Ge", "Si", "Si", "Si", "Ge", "Ge", "Ge", "Si", "Si", "Si", "Ge", "Ge", "Ge", "Si", "Si", "Si", "Ge", "Ge", "Ge", "Si", "Si", "Si", "Ge", "Ge", "Ge", "Si", "Si", "Si", "Ge", "Ge", "Ge", "Si", "Si", "Si", "Ge", "Ge", "Ge", "Si", "Si", "Si", "Ge", "Ge", "Ge", "Si", "Ge", "Ge", "Ge", "Si", "Si", "Ge", "Ge", "Si", "Zr", "Ge", "Zr", "Si", "Si", "Zr", "Ge", "Si", "Ge", "Zr", "Cu", "Si", "Cu", "Cu", "Cu", "Cu", "Cu", "Cu", "Cu", "Cu", "Cu", "Cu", "Cu", "Cu", "Cu", "Cu", "Zr", "Zr", "Cu", "Cu", "Cu", "Cu", "Cu", "Cu", "Cu", "Cu", "Cu", "Cu", "Cu", "Zr", "Zr", "Cu", "Cu", "Cu", "Cu", "Cu", "Cu", "Cu", "Cu", "Cu", "Cu", "Zr", "Zr", "Cu", "Cu", "Cu", "Cu"], "cartesian_positions_angstrom": [[-0.881, 5.583, -16.477], [-2.836, 6.995, -16.467], [-1.424, 2.831, -16.496], [-0.355, 8.396, -16.535], [-4.826, 8.297, -16.383], [-5.274, 5.608, -16.413], [3.506, 5.644, -16.42], [1.067, 4.129, -16.374], [-2.879, 4.932, -15.292], [-2.813, 9.044, -15.153], [1.04, 6.207, -15.097], [1.168, 1.945, -14.846], [-1.302, 7.115, -14.434], [2.599, 4.064, -14.306], [-4.265, 7.072, -14.206], [-0.414, 4.103, -14.136], [-2.878, 2.824, -14.093], [-4.801, 4.424, -13.92], [-6.938, 5.392, -13.866], [-1.074, 1.219, -13.561], [-2.627, 5.7, -12.986], [-5.69, 8.118, -12.305], [-2.672, 8.55, -12.301], [-0.005, 6.7, -12.109], [3.184, 4.911, -11.978], [-1.782, 2.764, -11.769], [-3.985, 3.995, -11.596], [0.273, 4.013, -11.49], [-5.809, 6.948, -10.037], [-2.0, 6.987, -9.942], [-3.883, 11.123, -9.814], [1.993, 6.968, -9.719], [-3.902, 5.508, -9.751], [-0.01, 5.552, -9.619], [-5.86, 8.297, -7.972], [-1.952, 8.27, -7.882], [-3.896, 9.681, -7.878], [-2.004, 2.821, -7.789], [-3.967, 4.174, -7.786], [0.011, 4.117, -7.74], [-3.938, 5.557, -5.856], [-7.835, 5.533, -5.907], [0.004, 5.56, -5.843], [-1.968, 6.93, -5.889], [-5.884, 6.952, -5.932], [1.97, 6.928, -5.873], [-1.96, 8.317, -3.921], [-5.881, 8.317, -3.921], [-1.96, 2.772, -3.921], [-3.921, 4.158, -3.921], [-3.921, 9.703, -3.921], [0.0, 4.158, -3.921], [-3.921, 5.545, -1.96], [0.0, 0.0, -1.96], [0.0, 5.545, -1.96], [-1.96, 6.931, -1.96], [-5.881, 6.931, -1.96], [1.96, 6.931, -1.96], [-1.96, 8.317, 0.0], [-5.881, 8.317, 0.0], [-1.96, 2.772, 0.0], [-3.921, 4.158, 0.0], [-3.921, 9.703, 0.0], [0.0, 4.158, 0.0], [-3.921, 5.545, 1.96], [-7.841, 5.545, 1.96], [0.0, 5.545, 1.96], [-1.96, 6.931, 1.96], [-5.881, 6.931, 1.96], [1.96, 6.931, 1.96], [-1.96, 8.317, 3.921], [1.96, 2.772, 3.921], [-1.96, 2.772, 3.921], [-3.921, 4.158, 3.921], [-3.921, 9.703, 3.921], [0.0, 4.158, 3.921], [-3.917, 5.534, 5.932], [-7.788, 5.542, 5.886], [-0.004, 5.562, 5.83], [-1.949, 6.93, 5.891], [-5.866, 6.966, 5.875], [1.977, 6.914, 5.9], [1.899, 2.958, 7.732], [-3.792, 9.626, 7.837], [-0.163, 4.283, 7.821], [-3.967, 4.269, 7.982], [-1.96, 2.71, 7.882], [-1.83, 8.109, 8.011], [-0.954, 6.127, 9.484], [-5.738, 7.226, 9.666], [-7.444, 5.482, 9.779], [-3.376, 2.786, 10.184], [1.982, 6.017, 10.206], [-3.303, 8.196, 10.712], [1.909, 3.716, 11.077], [-2.507, 5.265, 11.186], [-5.213, 5.292, 11.557], [-1.137, 3.23, 11.907], [-4.064, 10.467, 12.093], [-1.008, 7.829, 12.247], [1.53, 6.54, 13.092], [-3.03, 6.56, 13.098], [-5.029, 7.784, 13.211], [0.912, 3.659, 13.163], [-0.996, 5.229, 13.229], [-3.351, 3.869, 13.407], [0.582, 1.021, 13.524], [-2.625, 9.17, 13.566], [-4.938, 5.759, 14.361], [2.912, 4.356, 14.402], [-1.017, 3.076, 14.422], [-1.07, 7.208, 14.536], [0.469, 5.146, 15.566], [-1.019, 0.948, 15.608], [-2.967, 2.348, 15.623], [-4.938, 3.74, 15.654], [-6.902, 5.102, 15.664], [-2.47, 5.121, 15.754], [1.422, 2.387, 15.781], [-3.489, 7.892, 15.686], [2.902, 4.465, 16.861], [-0.976, 7.23, 16.9], [-4.914, 5.856, 16.848], [-1.008, 3.039, 16.897], [-3.459, 3.746, 18.085], [0.458, 0.979, 18.104], [-2.97, 6.529, 18.087], [0.939, 3.76, 18.126], [-4.921, 7.912, 18.103], [-1.001, 5.115, 18.091], [1.451, 6.511, 18.084], [-2.479, 9.305, 18.057], [-4.925, 5.823, 19.249], [-0.998, 3.065, 19.32], [-1.005, 7.198, 19.321], [2.922, 4.455, 19.318], [0.476, 5.135, 20.52], [-3.45, 7.901, 20.475], [-2.974, 2.348, 20.506], [-6.895, 5.145, 20.48], [-4.915, 3.727, 20.456], [-1.004, 0.976, 20.518], [1.436, 2.37, 20.508], [-2.451, 5.115, 20.49], [-0.972, 7.189, 21.736], [2.907, 4.485, 21.733], [-1.027, 3.016, 21.828], [-4.905, 5.85, 21.658]]}}], "notes_on_the_results": {"notes": ["in all of its cells the two crystals have mixed, so the interface isn't abrupt: the barrier there is that of the mixed layer found, and not of the contact's own crystal and face, and the interface energy includes the heat of that reaction, as far as this thin cell and short search let it go", "the search could add or remove atoms at the chemical potentials given, as if from a reservoir, and the interface energy includes what that gained; had the two crystals been their only source, with pure elements left over, the same cells would give 0.63 J/m², or less if those elements reacted in turn"]}, "run_times": ["structure search with the learned potential PET-MAD, 2 runs (148 to 151 atoms): 740 to 820 s each on 16 vCPUs (AMD EPYC).", "r²SCAN relaxation in our DFT code, 2 runs (148 to 151 atoms): 245 to 337 s each on 16 vCPUs (AMD EPYC).", "r²SCAN single point in our DFT code (151 atoms): 1,171 s on 16 vCPUs (AMD EPYC).", "r²SCAN single point in our DFT code (148 atoms): 327 s on 16 vCPUs (AMD EPYC)."]}